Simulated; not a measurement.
{"formula": "SrIrGa", "space_group": "P-6m2", "property": "optical response and colour of a metal", "method": {"name": "r²SCAN", "program": "dft", "known_error": "In our tests on 21 metals, its reflectance near 633 nm missed the measured one by 4 percentage points in the median, but by 19 to 28 in copper, TiN and AuAl₂, and in an earlier test by 38 in VN."}, "notes": ["The spectrum is that of independent particles, without local fields or spin–orbit coupling. The free electrons' damping isn't calculated, but taken as 0.1 eV. The transitions between bands are smeared by 0.1 eV, and their lifetimes, which would smooth peaks and dips, are left out.", "A reflectance is a flat surface's at normal incidence, and the colour is that of its mirror reflection in daylight. They and ε are means over polarisations. The film is free-standing and has that mean ε, and the sunlight is AM1.5G. The sphere is far smaller than the wavelength, and a value for a range is a mean over photon energy.", "The lowest plasmon is taken as the first energy at which ε₁ rises through zero with an ε₂ under 2, or under 5 if that zero is sharp. The strongest peak of energy loss can lie far higher."], "values": {"unscreened_plasma_energy_of_free_electrons_eV": 4.48, "least_unscreened_plasma_energy_over_polarisations_eV": 2.97, "polarisation_of_plasmon_and_onset": "across c", "lowest_plasmon_eV": 6.47, "interband_onset_eV": null, "reflectance_percent": {"450 nm": 54, "550 nm": 54, "633 nm": 53, "650 nm": 53}, "permittivity_at_633_nm": {"ε1": -0.22, "ε2": 25}, "interband_ε2": {"0.5 eV": 66, "0.75 eV": 29, "1 eV": 10, "1.25 eV": 6.4, "1.5 eV": 9.1, "2 eV": 23, "3 eV": 10, "5 eV": 3.3}, "plasmonic_quality_−ε1/ε2_at_633_nm": 0.01, "colour_CIELAB": {"L*": 78, "a*": -1, "b*": 0, "C*": 1}, "sunlight_absorbed_by_an_opaque_piece_percent": 46, "daylight_through_a_10_nm_film_percent": 23, "width_of_hyperbolic_range_eV": 0.0, "absorption_of_a_small_sphere_in_water_um2_per_um3": {"400 to 700 nm": 15, "700 to 1350 nm": 8.1}, "mean_interband_ε2_from_800_to_2500_nm": 21}, "structure": {"cell": {"a": 4.221, "c": 4.604}, "sites": [["Sr", "1a", 0, 0, 0], ["Ir", "1d", "1/3", "2/3", 0.5], ["Ga", "1f", "2/3", "1/3", 0.5]], "relaxed_in": "r²SCAN", "starting_structure": "a calculated one from the Alexandria database"}, "ground_state": {"method": "r²SCAN", "program": "dft", "energy_above_hull_meV_per_atom": 58, "magnetic_order": "none"}, "notes_on_the_results": {"notes": ["The free electrons' plasma energy is 4.48 eV (5.1 across c and 3.0 along c). The plasmon is given for light polarised across c, where the crystal conducts best. That polarisation's ε₁ first rises through zero at 1.38 eV, but with an ε₂ of 8.8 that is too damped to count as a plasmon. The lowest zero that is sharp, or has little loss, is the plasmon at 6.47 eV. By axis, the lowest plasmons are: 6.47 eV (a zero at 1.38 eV is too damped) across c and none under 8 eV (a zero at 1.07 eV is too damped) along c.", "Up to 8 eV, the mean ε₂ of the transitions between bands has local peaks of 67 at 0.5 eV and 26 at 1.9 eV. For light polarised across c, the ε₂ of the transitions between bands is already over 1 at 0.3 eV, the lowest energy that is looked at, so no onset is given. A clear window, in which it stays under 1 just above the plasmon, is looked for only where the plasmon lies under 5 eV.", "At 633 nm, by axis, ε is −3.0 + 33i across c and 5.4 + 9.0i along c. Depending on the polarisation, it reflects 63% across c and 34% along c, a contrast of 29 points.", "Between 0.5 and 5 eV, a small sphere of it in water absorbs with its most prominent peak at 1.32 eV, where its cross-section for each volume is 14 μm² per μm³ and ε is −3.3 + 8.4i for the polarisation that absorbs most. By 5 eV that cross-section has risen further, to 130. The sphere's plasmon needs ε₁ near −3.5 and a small ε₂.", "From 1.92 eV to 6.47 eV, ε₁ is negative for one polarisation and positive for another, and that is the widest of several such stretches. But to count as hyperbolic it has to be larger in size than ε₂ in both, and no such range is 0.05 eV wide. Within that stretch it comes nearest at 2.92 eV, where ε is −8.0 + 11i across c and 4.0 + 7.7i along c.", "The remaining notes are on the crystal's structure and ground state.", "The crystal lies 58 meV per atom above another structure of this formula, one from OQMD in space group P4/nmm."]}, "run_times": {"this_property": ["r²SCAN single point with independent-particle optics (3 atoms, 10×10×10 k-mesh, 52 bands, k·p interpolation between the k-points): 52 s on 4 vCPUs (Intel Xeon)."]}}